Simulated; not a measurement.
{"formula": "Ca2NiSn3", "space_group": "Fmmm", "property": "relaxed structure and formation energy", "method": {"name": "r²SCAN", "program": "dft", "known_error": "On alloys and other crystals with few anions or none in our tests, it missed measured formation enthalpies by 0.05 eV per atom and volumes by 1.5% on average. Its competing phases and elements may have used any of our builds. Put on one zero, their energies agreed within 0.13 meV per atom in nine of ten, but about one magnetic run in fifty ended in another state."}, "notes": ["The values with spin–orbit coupling rest on a further run, with no atom moved. All the others leave it out.", "The hull is built from a list of measured and predicted phases of these elements, in the same method. Most of those were relaxed by a learned potential and then loosely by DFT, which in a few left the potential's cell as it was.", "In our tests the cohesive energies of 22 transition metals missed by 0.4 eV per atom on average, and a compound carries its elements' errors in proportion.", "The states at the Fermi level are averaged over about 0.1 eV.", "A label such as Ca1 counts that element's sites, in the structure's order.", "The formation energy is relative to fcc Ca, ferromagnetic fcc Ni and grey Sn.", "Our list of phases has no other structure of this formula, so none was compared.", "r²SCAN puts grey tin, the reference for Sn, about 0.1 eV per atom too far below white tin, the metal (against the real difference in Mehl et al., arXiv:2010.07168). So a metal's formation energy can be about 0.1 eV too high for each Sn atom, as our fit to measured intermetallics also finds, with a wide scatter. That changes its energy above the hull only where elemental Sn is a competing phase."], "structure": {"cell": {"a": 9.08, "b": 8.824, "c": 15.766}, "sites": [["Ca", "8f", 0.25, 0.25, 0.25], ["Ca", "8h", 0, 0.2463, 0], ["Ni", "8i", 0, 0, 0.3318], ["Sn", "8i", 0, 0, 0.1772], ["Sn", "16n", 0.2312, 0, 0.4113]], "relaxed_in": "r²SCAN", "before_relaxation": {"source": "a guess, made by putting other elements into a known structure and scaling its cell", "space_group": "Fmmm", "cell": {"a": 8.829, "b": 9.245, "c": 15.314}, "sites": [["Ca", "8f", 0.25, 0.25, 0.25], ["Ca", "8h", 0, 0.2485, 0], ["Ni", "8i", 0, 0, 0.3327], ["Sn", "8i", 0, 0, 0.1732], ["Sn", "16n", 0.2388, 0, 0.4134]]}}, "values": {"formation_energy_eV_per_atom": -0.466, "energy_above_hull_meV_per_atom": 107, "cohesive_energy_eV_per_atom": 3.57, "band_gap_eV": 0.0, "states_at_fermi_level_per_eV_per_atom": 0.45, "unenhanced_sommerfeld_coefficient_mJ_per_K2_per_mol_of_atoms": 1.06, "density_g_per_cm3": 5.21, "volume_Å3_per_atom": 26.32, "magnetic_order": "none", "formation_energy_with_spin_orbit_eV_per_atom": -0.467, "band_gap_with_spin_orbit_eV": 0.0, "states_at_fermi_level_with_spin_orbit_per_eV_per_atom": 0.45, "dimensions_of_bonding": 3, "is_polar": false, "nearest_neighbours_Å": {"Ni–Sn": 2.44, "Ca–Sn": 3.37}, "neighbours": {"Ca1": "8 Sn at 3.37 Å and 4 Ni at 3.42 Å", "Ca2": "10 Sn (4 at 3.37, 2 at 3.54 and 4 at 3.55 Å) and 2 Ni at 3.47 Å", "Ni": "3 Sn at 2.44 Å and 6 Ca (4 at 3.42 and 2 at 3.47 Å)", "Sn1": "1 Ni at 2.44 Å, 2 Sn at 2.81 Å and 6 Ca (4 at 3.37 and 2 at 3.54 Å)", "Sn2": "1 Ni at 2.44 Å, 2 Sn at 2.80 and 2.81 Å and 6 Ca (4 at 3.37 and 2 at 3.55 Å)"}, "lowest_mixture_of_other_formulas": [{"formula": "CaSn", "space_group": "Cmcm", "share_of_atoms": 0.611, "formation_energy_eV_per_atom": -0.75, "structure_is_from": "the Materials Project"}, {"formula": "Ni6Sn5", "space_group": "C2/c", "share_of_atoms": 0.306, "formation_energy_eV_per_atom": -0.226, "structure_is_from": "our own calculations"}, {"formula": "CaSn2", "space_group": "R-3m", "share_of_atoms": 0.083, "formation_energy_eV_per_atom": -0.548, "structure_is_by_analogy": true}], "energy_above_that_mixture_meV_per_atom": 107}, "notes_on_the_results": {"notes": ["DFT reaches this structure both by itself and after a learned potential has taken the relaxation's first steps. No distortion of lower symmetry was looked for, except any that an order of spins or orbitals brings, so the crystal may be unstable against one.", "No lower state came from starting with parallel or opposed spins."]}, "run_times": {"relaxation_and_ground_state": ["The learned potential PET-OMat, first guess at the structure, which DFT may not use (12 atoms): 12 s on 4 vCPUs (AMD EPYC).", "r²SCAN single point, 4 runs (12 atoms): from 23 s (128 k-points, light settings) to 35 s (32 k-points, spin-polarised) on 4 vCPUs (Intel Xeon), summing to 2.0 min.", "r²SCAN single point, 9 runs: from 7 s (12 atoms, 128 k-points, spin-polarised, light settings) to 31 s (24 atoms, 64 k-points, spin-polarised, light settings) on 16 vCPUs, summing to 2.8 min.", "r²SCAN relaxation, 2 runs (12 atoms): 13 s (128 k-points, 6 steps) and 26 s (288 k-points, 5 steps) on 16 vCPUs.", "r²SCAN relaxation (12 atoms, 45 k-points, 5 steps): 28 s on 4 vCPUs (Intel Xeon).", "r²SCAN single point with band energies (12 atoms, 147 k-points, bands at 137 k-points): 13 s on 16 vCPUs (AMD EPYC).", "r²SCAN single point with density of states (12 atoms, 75 k-points, 600-point k-mesh for the density of states): 9 s on 16 vCPUs (AMD EPYC).", "r²SCAN+SOC single point with density of states (12 atoms, 75 k-points, 600-point k-mesh for the density of states): 32 s on 16 vCPUs (AMD EPYC).", "Together these used 79 vCPU-minutes."]}}